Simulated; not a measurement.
{"formula": "Fe2Pt9Au", "space_group": "P4/mmm", "property": "orbital make-up of the electronic states", "method": {"name": "r²SCAN, with Löwdin's projections of the states", "program": "our DFT code", "known_error": "In our tests on 61 crystals, our DFT code and VASP agreed within 0.05 eV on a centre and 1 point on a share nine times in ten, but another choice of orbitals often changes a share by 10 to 60% of itself, and typically moves a centre by 0.1 eV, or by 0.3 for an early metal's d and 0.7 for a metal's p."}, "notes": ["Our DFT code projects the states on free atoms' orbitals, made orthogonal by Löwdin's method, and our own script averages over energy, so counts and shares are approximate.", "A shell's centre is the mean energy of the middle 80% of its filled states, over all its element's atoms, and its marks are the means around their 10% and 90% points. Its count includes its share of the bonds, so a formally empty shell has one too.", "Energies are from the Fermi level, and states are counted down to −12 eV. A shell may have gaps between its marks, so its centre is a mean and needn't be a level. Weight in a distant band can pull a mark far out, and the centre too.", "Densities of states are of both spins, and are converged to about 5%, except beside narrow peaks and in dips. Those at the Fermi level are averaged over about 0.1 eV, so beside a steep edge they take in its tail.", "The rest of the states lies in shells that aren't named, such as most elements' outer s, or in no orbital, as between the atoms. Most metals' empty p shells aren't projected on, so their neighbours' counts and shares take in part of that weight.", "These states are calculated without spin–orbit coupling, which would split Au 5d and Pt 5d.", "The remaining notes are on the crystal's structure and ground state.", "r²SCAN puts the magnetic metals Cr, Fe and Co too low in energy beside many of their compounds, so one that has been made can seem unstable, most of all where that element is among its competing phases.", "r²SCAN can give a metal moments that are too large, or that the real one lacks, and can choose the wrong order."], "structure": {"cell": {"a": 3.915, "c": 11.789}, "sites": [["Fe", "2g", 0, 0, 0.3319], ["Pt", "1c", 0.5, 0.5, 0], ["Pt", "2e", 0, 0.5, 0.5], ["Pt", "2h", 0.5, 0.5, 0.3384], ["Pt", "4i", 0, 0.5, 0.1771], ["Au", "1a", 0, 0, 0]], "relaxed_in": "r²SCAN", "starting_structure": "a calculated one from the Alexandria database"}, "values": {"filled_shells": {"Fe 3d": {"electrons_per_atom": 6.4, "centre_eV": -4.19, "lower_mark_eV": -6.2, "upper_mark_eV": -1.4}, "Pt 5d": {"electrons_per_atom": 9.0, "centre_eV": -3.49, "lower_mark_eV": -6.2, "upper_mark_eV": -1.0}, "Au 5d": {"electrons_per_atom": 9.6, "centre_eV": -4.52, "lower_mark_eV": -6.5, "upper_mark_eV": -1.6}}, "states_at_the_fermi_level_per_eV_per_atom": 0.72, "mean_states_per_eV_per_atom_in_ranges_from_the_fermi_level": {"−1.5 to 0 eV": 1.0, "−0.3 to 0 eV": 0.76, "0 to 0.3 eV": 0.7, "0 to 1.5 eV": 0.76}, "shares_at_the_fermi_level_percent": {"Pt 5d": 77, "Fe 3d": 8, "Au 5d": 3, "the rest": 12}, "states_at_the_fermi_level_per_eV_per_atom_of_its_element": {"Fe 3d": 0.34, "Pt 5d": 0.73, "Au 5d": 0.27}}, "ground_state": {"method": "r²SCAN", "program": "our DFT code", "energy_above_hull_meV_per_atom": 23, "magnetic_order": "ferromagnetic"}, "notes_on_the_results": {"notes": ["Within 1.5 eV of the Fermi level the density of states, per eV and atom and averaged over about 0.1 eV, is highest (1.54) at −1.25 eV. Within 1.5 eV of the Fermi level it is lowest (0.30) at the upper end of that range."]}, "run_times": {"this_property": ["Our DFT code, r²SCAN single point with density of states (12 atoms, 243 k-points, 1,734-point k-mesh for the density of states, spin-polarised): 53 s on 16 vCPUs (AMD EPYC)."]}}